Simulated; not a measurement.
{"formula": "AgMgO2", "space_group": "Cmmm", "property": "band gap", "method": {"name": "HSE06, without phonons or spin–orbit coupling, but for the values that name the coupling", "program": "dft", "known_error": "In our one test on a compound with trivalent Cu, Ag or Au, the mixed-valent AgO, HSE06's gap was a few tenths of an eV narrower than the measured one, though it often overstates other metals' gaps between d levels."}, "notes": ["HSE06's band edges were sought on its k-mesh, at points where the ground state's bands lie at or near their edges, and where its own levels pointed to a narrower gap. So a place that symmetry doesn't fix is usually taken from those bands, and is only rough.", "The change that spin–orbit coupling makes to the gap is from HSE06 made self-consistent with it.", "Coordinates of k are in the reciprocal axes of the conventional cell."], "caution": "The crystal's structure or ground state is in some doubt; see the notes after the results.", "structure": {"cell": {"a": 5.563, "b": 11.341, "c": 2.995}, "sites": [["Ag", "2a", 0, 0, 0], ["Ag", "2b", 0.5, 0, 0], ["Mg", "4f", 0.25, 0.25, 0.5], ["O", "4i", 0, 0.1879, 0], ["O", "4j", 0, 0.383, 0.5]], "relaxed_in": "r²SCAN", "starting_structure": "a calculated one from the Alexandria database"}, "values": {"band_gap_eV": 0.42, "gap_type": "indirect", "valence_top_at": "zone-boundary point k = (0, 1, 0.5)", "conduction_bottom_at": "near k = (0, 1, 0.3)", "least_direct_gap_eV": 0.5, "least_direct_gap_at": "zone-boundary point k = (0, 1, 0.5)", "band_gap_with_spin_orbit_eV": 0.42, "least_direct_gap_with_spin_orbit_eV": 0.5}, "ground_state": {"method": "r²SCAN", "program": "dft", "energy_above_hull_meV_per_atom": 75, "band_gap_eV": 0.0, "magnetic_order": "none"}, "notes_on_the_results": {"notes": ["In hindsight, the test on AgO probably shows no error of HSE06's.", "The remaining notes are on the crystal's structure and ground state.", "The ground state's bands, in r²SCAN, touch or overlap only slightly, and that functional can close a real gap."]}, "run_times": {"this_property": ["HSE06 single point with band energies, 2 runs (8 atoms, 150 k-points): 13 s (bands at 9 k-points) and 13 s (bands at 4 k-points) on 16 vCPUs (AMD EPYC).", "HSE06 single point (8 atoms, 150 k-points): 11 s on 16 vCPUs (AMD EPYC).", "r²SCAN+SOC single point with band energies (8 atoms, 288 k-points, with a search for the band edges over many further k-points): 10 s on 16 vCPUs (AMD EPYC).", "HSE06+SOC single point with band energies, 2 runs (8 atoms, 150 k-points): 58 s (bands at 1 k-point) and 74 s (bands at 4 k-points) on 16 vCPUs (AMD EPYC).", "Together these used 48 vCPU-minutes."]}}